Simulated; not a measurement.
{"formula": "Co2Sb3", "space_group": "R-3c", "property": "plasma frequency and Fermi velocity", "method": {"name": "r²SCAN", "program": "The DFT code and BoltzTraP2 26.3.1", "known_error": "In our tests on 28 metals, its plasma frequencies missed the measured ones by 13% in the median and were mostly too high, most of all in the magnets Fe and FeSn, at 1.7 and 2.6 times the measured."}, "notes": ["BoltzTraP2 interpolated the bands from 288 irreducible k-points. The sums over the Fermi surface are at 300 K, without spin–orbit coupling. The plasma frequency is Drude's, unscreened. All electrons are taken to have one mean free path λ, which isn't calculated. Correlations that make electrons heavier are left out.", "These are the figures of the magnetic order that is given, and can change much with that order.", "The remaining notes are on the crystal's structure and ground state.", "r²SCAN puts the magnetic metals Cr, Fe and Co too low in energy beside many of their compounds, so one that has been made can seem unstable, most of all where that element is among its competing phases."], "caution": "The crystal's structure or ground state is in some doubt; see the notes after the results.", "values": {"plasma_frequency_eV": 2.82, "rms_fermi_velocity_1e5_m_per_s": 3.42, "resistivity_times_mean_free_path_1e-16_ohm_m2": 23.1, "lowest_plasma_frequency_eV": 2.55, "highest_plasma_frequency_eV": 2.94, "resistivity_times_mean_free_path_along_best_axis_1e-16_ohm_m2": 21.8, "resistivity_times_mean_free_path_along_worst_axis_1e-16_ohm_m2": 26.3, "spin_polarisation_of_current_percent": 45}, "structure": {"cell": {"a": 6.489, "c": 15.726}, "sites": [["Co", "12c", 0, 0, 0.1662], ["Sb", "18e", 0.3395, 0, 0.25]], "relaxed_in": "r²SCAN", "starting_structure": "a calculated one from the Open Quantum Materials Database"}, "ground_state": {"method": "r²SCAN", "program": "dft", "energy_above_hull_meV_per_atom": 97, "magnetic_order": "ferromagnetic"}, "notes_on_the_results": {"notes": ["The plasma frequency is 2.94 eV in the ab plane and 2.55 along c, with a root mean square of 2.82.", "The resistivity times λ is 21.8 × 10⁻¹⁶ Ω m² in the ab plane and 26.3 along c, with a harmonic mean of 23.1.", "The mean plasma frequency is 2.40 eV for the majority spin and 1.47 eV for the minority spin, which add in squares. In these sums the two spins have 0.27 and 0.22 states per eV and atom, with root-mean-square velocities of 3.93 and 2.67 × 10⁵ m/s. With one relaxation time, the current's spin polarisation is 45%, in favour of the majority spin.", "The remaining notes are on the crystal's structure and ground state.", "DFT often gives a metal weak moments that the real one lacks, so this one's may not be real."]}, "run_times": {"this_property": ["r²SCAN single point with band energies, 5 runs (10 atoms, 8×8×8 k-mesh, spin-polarised): from 15 s (bands at 44 k-points) to 44 s (bands at 320 k-points) on 16 vCPUs (AMD EPYC), summing to 2.7 min.", "BoltzTraP2, band interpolation and Boltzmann transport, 3 runs (10 atoms, 11 bands): from 4 s (44 irreducible k-points) to 6 s (288 irreducible k-points) on 4 vCPUs (AMD EPYC), summing to 15 s.", "Together these used 44 vCPU-minutes."]}}